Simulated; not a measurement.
{"formula": "Sr3BO5", "space_group": "I4/mcm", "property": "magnetocrystalline anisotropy and orbital moments", "method": {"name": "r²SCAN with spin–orbit coupling, by second variation with a local stand-in for r²SCAN's exchange–correlation kernel in the spins' response", "program": "dft", "known_error": "On 20 ferromagnetic metals in our tests, given their measured structures and orders, it had the measured easy direction for 15 and the anisotropy constant within a factor of two for 10, but another order can reverse its sign."}, "notes": ["These values belong to the calculated collinear order, which may well not be the real one, and another order would have others.", "The finest k-mesh has 1,728 points, with 134 empty bands and a smearing of 0.1 eV.", "An element's sites are numbered as they come in the structure.", "The remaining notes are on the crystal's structure and ground state.", "r²SCAN can give a metal moments that are too large, or that the real one lacks, and can choose the wrong order."], "caution": "The crystal's structure or ground state is in some doubt; see the notes after the results.", "values": {"anisotropy_constant_MJ_per_m3": null}, "structure": {"cell": {"a": 6.781, "c": 10.299}, "sites": [["Sr", "4a", 0, 0, 0.25], ["Sr", "8h", 0.1806, 0.6806, 0], ["B", "4b", 0, 0.5, 0.25], ["O", "4c", 0, 0, 0], ["O", "16l", 0.1223, 0.6223, 0.3378]], "relaxed_in": "r²SCAN", "starting_structure": "a calculated one from the Alexandria database"}, "ground_state": {"method": "r²SCAN", "program": "dft", "energy_above_hull_meV_per_atom": 97, "magnetic_order": "ferromagnetic", "kind_of_order_is_decided_in_this_method": false}, "notes_on_the_results": {"notes": ["None of the figures below is given as a value, since it is an oxide or a halide that comes out as a metal, which is often false and then spoils the anisotropy.", "Spin–orbit coupling is added to the collinear state by second variation. In r²SCAN the spin moments within atomic spheres are O1 0.13, O2 0.17 μB. The net spin moment gives μ₀M = 0.10 T.", "The easy axis comes out as c. Spins at right angles to it, along a, cost 0.0066 meV per magnetic atom more, so K = 0.045 MJ/m³, to within about 0.002 from the k-points and their smearing.", "Orbital moments within atomic spheres, in second variation, with the spins along c and then along a, and positive where parallel to the atom's spin: O1 0.002 and 0.001; O2 0.002 and 0.001 μB.", "The remaining notes are on the crystal's structure and ground state.", "The magnetic order is undecided, since the lowest states are too close to rank with confidence.", "The crystal's carriers and moments are those of holes in its anions' p bands. A functional without exact exchange spreads such holes too far, and so can a hybrid on the same symmetric structure. A real crystal would probably trap them, on single anions or in bonds between two, and not be a magnetic metal."]}, "run_times": {"this_property": ["r²SCAN single point with force-theorem magnetic anisotropy, 2 runs (18 atoms, 6×6×6 k-mesh, spin-polarised): 61 s and 3.6 min (12×12×12 k-mesh for the non-self-consistent bands) on 16 vCPUs (Intel Xeon).", "pymatgen, Ewald sums of magnetic dipoles: 1 s on 4 vCPUs (AMD EPYC).", "Together these used 74 vCPU-minutes."]}}